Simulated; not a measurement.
{"formula": "Sr3GeO5", "space_group": "P4/ncc", "property": "elastic stiffness", "method": {"name": "r²SCAN, from the stresses under strains of about 1% with the atoms relaxed, at 0 K", "program": "dft", "known_error": "In our tests of r²SCAN on semiconductors and insulators without moments, the bulk modulus was typically 6% from the measured one (167 crystals), and the shear modulus 4%, mostly too high (57)."}, "notes": ["The constants are the independent ones, in Voigt's notation, with x along a and y in the plane of a and b.", "The first three moduli are a polycrystal's, as Hill's means of Reuss's and Voigt's bounds, and they give the sound speeds and the Debye temperature. The hydrostatic bulk modulus is a single crystal's, in the limit of zero pressure. The minimum conductivity is Cahill's estimate of what vibrations alone would carry in the same solid fully disordered, at high temperature, and isn't the crystal's.", "An elastically stable crystal can still have unstable vibrations.", "The remaining notes are on the crystal's structure and ground state.", "The gap in r²SCAN is typically 20 to 30% too narrow, by our tests."], "values": {"bulk_modulus_GPa": 53.6, "shear_modulus_GPa": 42.5, "young_modulus_GPa": 101, "poisson_ratio": 0.19, "elastically_stable": true, "elastic_constants_GPa": {"C11": 101, "C12": -6.4, "C13": 51.5, "C33": 146, "C44": 56.7, "C66": 32.2}, "density_g_per_cm3": 4.96, "hydrostatic_bulk_modulus_GPa": 47.1, "bulk_modulus_bounds_GPa": [47.1, 60.1], "shear_modulus_bounds_GPa": [39.2, 45.8], "universal_anisotropy_index": 1.1, "bulk_over_shear_modulus": 1.26, "young_moduli_along_x_y_z_GPa": [75.4, 75.4, 89.6], "linear_compressibilities_along_x_y_z_per_TPa": [11.1, 11.1, -1.0], "longitudinal_sound_speed_km_per_s": 4.71, "transverse_sound_speed_km_per_s": 2.93, "mean_sound_speed_km_per_s": 3.23, "debye_temperature_K": 386, "minimum_lattice_thermal_conductivity_W_per_m_K": 0.95}, "structure": {"origin_choice": 2, "cell": {"a": 7.074, "c": 11.116}, "sites": [["Sr", "4c", 0.25, 0.25, 0.0114], ["Sr", "8f", 0.0558, 0.9442, 0.25], ["Ge", "4b", 0.75, 0.25, 0], ["O", "4c", 0.25, 0.25, 0.2921], ["O", "16g", 0.0755, 0.663, 0.4023]], "relaxed_in": "r²SCAN", "starting_structure": "a calculated one from the Alexandria database"}, "ground_state": {"method": "r²SCAN", "program": "dft", "energy_above_hull_meV_per_atom": 6, "magnetic_order": "none"}, "run_times": {"this_property": ["r²SCAN relaxation in a fixed cell for the elastic constants, 5 runs (36 atoms, 36 k-points): from 16 s (2 steps) to 41 s (6 steps) on 16 vCPUs (AMD EPYC), summing to 2.5 min."]}}